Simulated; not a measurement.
{"material": "Y₃Au₂ on ZnTe(001)", "family": "metallic compounds on III–V and II–VI semiconductors", "design": {"semiconductor": "ZnTe", "face": "(001)", "contact": "Y3Au2"}, "name": "Y₃Au₂ on ZnTe(001)", "semiconductor": "ZnTe", "semiconductor_face": "(001)", "contact": "Y3Au2", "contact_structure": "relaxed from COD 2018283", "contact_space_group": "P4/mbm", "spin": "none, so any magnetic order is left out", "terminating_element": null, "segregated_element": null, "method": "Periodic cells of alternating semiconductor and contact, each with two interfaces and its own orientation of the contact, which takes the strain. The learned potential PET-MAD chose each cell's endings and arrangement. Our DFT code then relaxed all but the semiconductor's middle in r²SCAN (PAW, 480 eV). A barrier joins r²SCAN's Fermi level to the bulk's HSE06 band edges through the electrostatic potential in that middle, with spin–orbit coupling in the valence edge. It and the interface energy are means of the cell's two interfaces. The interface energy is against the bulk semiconductor and the strained contact, whose strain energy is the learned potential's, at the chemical potentials given, which are in the middle of any range that is left free, and against the pure element for any added atoms. That with no reservoir has each cell at the potentials that favour it least, of those that the two crystals allow. A relaxation has settled once its forces are under 0.12 eV/Å and the next step promises under 0.03 eV, or once they are under 0.35 eV/Å and two steps have gained under 0.03 eV.", "check_against_measurements": {"summary": "This method failed its comparison with measurements on such contacts. Against 47 published barriers of cleanly laid contacts on III–V crystals, nearly all pure metals and two on an antimony-covered face, it was 0.30 eV off (root mean square), and 0.19 eV too low on average. The difference between two contacts on one crystal was 0.22 eV off, which is worse than the 0.17 eV of predicting none, though the difference between two semiconductors under one metal did beat that. These compounds, the ordered alloys and interface energies are unchecked. So these values are this method's, and aren't known to be a real contact's.", "properties": {}}, "notes": ["every interface is clean and at 0 K; the search lets the outer 3 to 4 Å of each crystal mix, which for a reactive metal can take up most or all of the contact, as that may be only 11 Å thick", "the search is short and can miss the lowest arrangement, and the barriers have no image lowering or band bending", "the k-mesh is shifted to leave out the zone's centre, so states at a band's very edge aren't sampled; a negative barrier means that the Fermi level lies in the band, and its size is rough", "VASP supplied the band edges' small steps from the k-mesh to the true extrema, and the spin–orbit shift", "the comparison with measurements above has no II–VI crystal; in a separate one, electron barriers on ZnS, ZnTe and CdTe were nearly 0.4 eV too low"], "caution": "Some of these results are doubtful; see the notes after them.", "electron_barrier_eV": 1.03, "hole_barrier_eV": 0.93, "hse06_band_gap_eV": 1.96, "interface_energy_J_per_m2": -0.93, "interface_energy_with_no_reservoir_J_per_m2": -0.28, "values_are": "means over the cells", "cells_without_a_result": 0, "barrier_standard_error_eV": 0.14, "barrier_standard_error_is": "from the 0.14 eV by which such a contact's cells usually scatter", "chemical_potentials_against_the_elements_eV": {"Zn": -0.57, "Te": -0.57, "Y": -0.65, "Au": -0.98}, "cells": [{"contact_face": "(001)", "contact_strains_percent": [6.4, 6.4], "area_angstrom2": 74.8, "formula": "Au16Te36Y28Zn30", "electron_barrier_eV": 1.03, "hole_barrier_eV": 0.93, "interface_energy_J_per_m2": -0.93, "k_mesh": [4, 4, 1], "largest_force_eV_per_angstrom": 0.081, "relaxation_settled": true, "thickest_mixed_layer_angstrom": 4.4, "contact_atoms": 44, "contact_atoms_over_3.6_angstrom_from_the_semiconductors": 21, "structure_from_the_learned_potential": {"lattice_angstrom": [[8.647, 0.0, 0.0], [0.0, 8.647, 0.0], [-2.391, 2.384, 41.812]], "species": ["Au", "Au", "Au", "Y", "Y", "Te", "Au", "Zn", "Y", "Y", "Y", "Y", "Te", "Te", "Te", "Zn", "Zn", "Te", "Te", "Te", "Te", "Zn", "Zn", "Zn", "Zn", "Te", "Te", "Te", "Te", "Zn", "Zn", "Zn", "Zn", "Te", "Te", "Te", "Te", "Zn", "Zn", "Zn", "Zn", "Te", "Te", "Te", "Te", "Zn", "Zn", "Zn", "Zn", "Te", "Te", "Te", "Te", "Zn", "Zn", "Zn", "Zn", "Te", "Te", "Te", "Te", "Zn", "Zn", "Zn", "Zn", "Te", "Te", "Te", "Te", "Zn", "Zn", "Y", "Y", "Te", "Te", "Te", "Y", "Y", "Zn", "Y", "Te", "Au", "Y", "Au", "Au", "Au", "Y", "Y", "Y", "Y", "Au", "Au", "Au", "Au", "Y", "Y", "Y", "Y", "Y", "Y", "Au", "Au", "Au", "Au", "Y", "Y", "Y", "Y", "Y", "Y"], "cartesian_positions_angstrom": [[2.594, 0.067, -16.146], [6.548, 6.965, -15.802], [5.925, 2.354, -15.41], [3.69, 6.029, -15.615], [8.708, 1.604, -15.532], [0.451, 4.76, -15.532], [3.2, 2.656, -14.991], [8.523, 7.061, -13.892], [6.484, 4.369, -13.371], [6.233, 0.11, -13.247], [2.274, 0.134, -13.149], [1.981, 4.337, -12.866], [4.229, 6.452, -12.632], [8.57, 2.13, -12.473], [4.284, 2.285, -12.237], [7.304, 6.526, -11.432], [2.128, 2.163, -10.479], [6.527, 0.021, -10.042], [6.575, 4.331, -10.063], [2.114, 8.357, -9.919], [2.108, 4.598, -9.786], [4.388, 8.571, -8.463], [4.454, 4.386, -8.454], [8.588, 8.637, -8.395], [8.55, 4.347, -8.331], [4.344, 6.482, -6.863], [4.34, 2.157, -6.971], [-0.023, 6.507, -6.84], [-0.007, 2.155, -6.879], [6.486, 2.162, -5.35], [6.486, 6.486, -5.35], [2.162, 2.162, -5.35], [2.162, 6.486, -5.35], [6.486, 4.324, -3.822], [6.486, 8.647, -3.822], [2.162, 4.324, -3.822], [2.162, 8.647, -3.822], [0.0, 0.0, -2.293], [0.0, 4.324, -2.293], [4.324, 0.0, -2.293], [4.324, 4.324, -2.293], [0.0, 2.162, -0.764], [0.0, 6.486, -0.764], [4.324, 2.162, -0.764], [4.324, 6.486, -0.764], [2.162, 6.486, 0.764], [2.162, 2.162, 0.764], [6.486, 6.486, 0.764], [6.486, 2.162, 0.764], [2.162, 8.647, 2.293], [2.162, 4.324, 2.293], [6.486, 8.647, 2.293], [6.486, 4.324, 2.293], [4.324, 4.324, 3.822], [4.324, 0.0, 3.822], [8.647, 4.324, 3.822], [8.647, 0.0, 3.822], [4.324, 6.486, 5.35], [4.324, 2.162, 5.35], [8.647, 6.486, 5.35], [8.647, 2.162, 5.35], [6.484, 2.152, 6.796], [6.507, 6.568, 6.804], [2.175, 2.07, 6.975], [2.111, 6.486, 6.952], [6.766, 4.357, 8.281], [1.874, 8.601, 8.498], [6.496, 0.04, 8.413], [2.014, 4.281, 8.645], [4.382, 5.189, 8.936], [4.132, 7.716, 9.259], [6.555, 6.485, 10.416], [2.967, 5.516, 11.611], [0.319, 7.381, 12.02], [4.479, 8.247, 12.04], [5.727, 4.049, 12.132], [8.254, 4.877, 13.741], [6.801, 0.025, 14.041], [2.137, 3.143, 13.82], [2.228, 0.196, 14.096], [2.545, 5.73, 14.804], [8.594, 2.292, 15.095], [5.147, 3.891, 15.095], [6.667, 6.349, 15.922], [4.549, 1.096, 15.704], [0.404, 8.131, 16.265], [6.96, 1.182, 17.327], [4.03, 7.151, 17.133], [8.922, 5.207, 17.22], [2.275, 2.223, 17.129], [4.329, 0.865, 18.934], [6.764, 7.116, 18.932], [2.592, 5.117, 19.042], [8.71, 2.758, 19.126], [1.111, 8.214, 19.1], [5.494, 4.165, 18.788], [6.81, 1.104, 20.797], [4.208, 7.036, 20.75], [8.558, 5.308, 20.737], [2.693, 2.559, 20.748], [4.315, 0.8, 22.658], [6.777, 7.111, 22.409], [2.562, 5.123, 22.366], [8.657, 2.845, 22.612], [1.256, 8.571, 22.685], [5.691, 4.057, 22.533], [6.806, 0.922, 24.325], [4.071, 6.767, 24.36], [8.775, 5.551, 24.138], [2.845, 2.781, 24.399]]}, "structure_relaxed_in_r2scan": {"lattice_angstrom": [[8.647, 0.0, 0.0], [0.0, 8.647, 0.0], [-2.482, 2.439, 41.882]], "species": ["Au", "Au", "Au", "Y", "Y", "Te", "Au", "Zn", "Y", "Y", "Y", "Y", "Te", "Te", "Te", "Zn", "Zn", "Te", "Te", "Te", "Te", "Zn", "Zn", "Zn", "Zn", "Te", "Te", "Te", "Te", "Zn", "Zn", "Zn", "Zn", "Te", "Te", "Te", "Te", "Zn", "Zn", "Zn", "Zn", "Te", "Te", "Te", "Te", "Zn", "Zn", "Zn", "Zn", "Te", "Te", "Te", "Te", "Zn", "Zn", "Zn", "Zn", "Te", "Te", "Te", "Te", "Zn", "Zn", "Zn", "Zn", "Te", "Te", "Te", "Te", "Zn", "Zn", "Y", "Y", "Te", "Te", "Te", "Y", "Y", "Zn", "Y", "Te", "Au", "Y", "Au", "Au", "Au", "Y", "Y", "Y", "Y", "Au", "Au", "Au", "Au", "Y", "Y", "Y", "Y", "Y", "Y", "Au", "Au", "Au", "Au", "Y", "Y", "Y", "Y", "Y", "Y"], "cartesian_positions_angstrom": [[2.656, 0.097, -16.119], [6.605, 6.921, -15.746], [5.946, 2.431, -15.537], [3.749, 6.048, -15.648], [8.693, 1.594, -15.598], [0.493, 4.753, -15.589], [3.262, 2.696, -14.968], [8.561, 6.992, -13.902], [6.406, 4.352, -13.372], [6.224, 0.081, -13.301], [2.243, 0.124, -13.161], [1.983, 4.362, -12.916], [4.203, 6.456, -12.618], [8.544, 2.147, -12.517], [4.271, 2.267, -12.285], [7.262, 6.526, -11.429], [2.166, 2.164, -10.49], [6.517, 0.041, -10.042], [6.558, 4.336, -10.049], [2.107, 8.368, -9.899], [2.092, 4.59, -9.79], [4.386, 8.577, -8.466], [4.436, 4.393, -8.457], [8.575, 8.643, -8.405], [8.542, 4.344, -8.34], [4.338, 6.488, -6.856], [4.341, 2.162, -6.958], [-0.023, 6.508, -6.84], [-0.008, 2.155, -6.875], [6.486, 2.162, -5.35], [6.486, 6.486, -5.35], [2.162, 2.162, -5.35], [2.162, 6.486, -5.35], [6.486, 4.324, -3.822], [6.486, 8.647, -3.822], [2.162, 4.324, -3.822], [2.162, 8.647, -3.822], [0.0, 0.0, -2.293], [0.0, 4.324, -2.293], [4.324, 0.0, -2.293], [4.324, 4.324, -2.293], [0.0, 2.162, -0.764], [0.0, 6.486, -0.764], [4.324, 2.162, -0.764], [4.324, 6.486, -0.764], [2.162, 6.486, 0.764], [2.162, 2.162, 0.764], [6.486, 6.486, 0.764], [6.486, 2.162, 0.764], [2.162, 8.647, 2.293], [2.162, 4.324, 2.293], [6.486, 8.647, 2.293], [6.486, 4.324, 2.293], [4.324, 4.324, 3.822], [4.324, 0.0, 3.822], [8.647, 4.324, 3.822], [8.647, 0.0, 3.822], [4.324, 6.486, 5.35], [4.324, 2.162, 5.35], [8.647, 6.486, 5.35], [8.647, 2.162, 5.35], [6.471, 2.156, 6.789], [6.509, 6.566, 6.803], [2.192, 2.101, 6.981], [2.104, 6.493, 6.963], [6.705, 4.36, 8.271], [1.885, 8.63, 8.482], [6.507, 0.04, 8.406], [1.989, 4.294, 8.624], [4.328, 5.245, 8.94], [4.13, 7.781, 9.303], [6.536, 6.474, 10.421], [3.001, 5.491, 11.72], [0.302, 7.338, 12.0], [4.491, 8.224, 12.058], [5.74, 4.038, 12.097], [8.29, 4.848, 13.764], [6.769, -0.159, 14.142], [2.141, 3.123, 13.97], [2.172, 0.16, 14.099], [2.564, 5.738, 14.841], [8.554, 2.236, 15.103], [5.146, 3.889, 15.051], [6.64, 6.183, 16.01], [4.518, 1.135, 15.658], [0.394, 8.057, 16.3], [6.957, 1.174, 17.344], [4.064, 7.22, 17.146], [9.0, 5.17, 17.23], [2.271, 2.115, 17.177], [4.345, 0.877, 18.987], [6.813, 7.125, 18.939], [2.614, 5.174, 19.069], [8.711, 2.723, 19.134], [1.118, 8.123, 19.132], [5.539, 4.207, 18.751], [6.844, 1.089, 20.831], [4.245, 7.05, 20.78], [8.557, 5.224, 20.792], [2.689, 2.593, 20.756], [4.357, 0.877, 22.658], [6.795, 7.11, 22.459], [2.549, 5.159, 22.437], [8.702, 2.844, 22.72], [1.271, 8.569, 22.668], [5.645, 4.052, 22.517], [6.83, 0.978, 24.349], [4.093, 6.874, 24.35], [8.793, 5.605, 24.197], [2.879, 2.774, 24.395]]}}], "notes_on_the_results": {"notes": ["in cell 1 the two interfaces together are rich in the semiconductor's anions, as the search could choose among a face's endings and add atoms; a real contact with fewer to draw on could have another barrier", "in its cell the two crystals have mixed, so the interface isn't abrupt: the barrier there is that of the mixed layer found, and not of the contact's own crystal and face, and the interface energy includes the heat of that reaction, as far as this thin cell and short search let it go", "the search could add or remove atoms at the chemical potentials given, as if from a reservoir, and the interface energy includes what that gained; had the two crystals been their only source, with pure elements left over, the same cells would give −0.28 J/m², or less if those elements reacted in turn", "the calculated gap is 0.2 to 0.4 eV narrower than the measured one"]}, "run_times": ["structure search with the learned potential PET-MAD (110 atoms): 419 s on 16 vCPUs (Intel Xeon).", "r²SCAN relaxation in our DFT code (110 atoms): 163 s on 16 vCPUs (AMD EPYC).", "r²SCAN single point in our DFT code (110 atoms): 842 s on 16 vCPUs (AMD EPYC)."]}